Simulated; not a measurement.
{"material": "amorphous SiO₂/largely crystalline HfO₂ with an oxide layer of Sc, at 10.9×10¹⁴ cations/cm²", "family": "thinner and thicker dipole layers between amorphous silica and largely crystalline hafnia", "design": {"dopant": "Sc", "codopant": null, "share": 50, "cations": 12}, "added_cations_1e14_per_cm2": {"Sc": 10.88}, "method": "Learned potentials made this structure. NEP89 quenched the two films, and PET-MAD relaxed them, and then, with every mass set to 25 u, melted the middle of the stack at 5000 K, held it at 3200 K for 4.5 ps, cooled it to 1400 K in 9 ps and then to 100 K, and relaxed it. r²SCAN at 500 eV (PAW, Γ point, dipole correction) then relaxed it for up to 12 steps, towards 0.12 eV/Å. Atoms tagged 0 stayed where the potentials put them, and those tagged 2 moved as one body. The undoped stacks' and crystalline oxides' values were calculated beforehand in the DFT code, with the same PAW files. A threshold shift is the vacuum step of a blank, which is the same stack with a layer of HfO₂, less this stack's. The blank's layer has as many cations as this one. What HSE06 adds to the blank is taken from a blank with eight. No cell was tested for whether bonds still join the silica to the hafnia.", "check_against_measurements": "At this dose the method failed its check. With La, Al and Y, mean shifts from the blank were 0.37 V off, where predicting no shift gives 0.29, though the three came out in the measured order. From the stack with no layer, which wasn't the check's zero, they were 0.20 V off. The measured values were interpolated or scaled from other doses, and the other elements and quantities are unchecked at this one. Measured with Sc alone, in other stacks: −0.05 V for a whole film of its oxide, with fixed charge taken out (Adachi et al., ECS Transactions 11(4), 157, 2007).", "limits": "There is no silicon channel, gate metal or fixed charge, and the layer was put at the interface by hand. The potentials have no explicit long-range electrostatics. PET-MAD's energies favour large dipoles more than r²SCAN's do, so it probably exaggerates differences between layers. The slab's free faces can set its gap. The melt's height is fixed by an assumed volume for each oxide, which the added thickness mostly repeats.", "note": "This is one small glass. Its step scatters from glass to glass by 0.6 to 1.2 V, depending on the layer, so only the mean of many is a prediction. A state's shares are as the DFT code divides it among the atoms, and another division would give other shares.", "zero_of_the_shifts": "The blank only adds HfO₂ to HfO₂, which should shift nothing, yet its vacuum step lies 0.41 ± 0.05 V from that of the stack with no layer, for an unknown cause. So the zero of these shifts is unsure by about that much, and those from the blank were mostly more negative than the measured ones. This layer's mean shift is negative from the blank and positive from the stack with no layer, so the calculation doesn't show which way it moves a threshold.", "threshold_shift_of_all_cells_V": {"mean": -0.152, "standard_error": 0.078, "cells": 127, "mean_from_the_stack_with_no_layer": 0.263}, "r2SCAN": {"vacuum_step_hafnia_less_silica_eV": -1.645, "slab_gap_eV": 4.267, "highest_filled_state_shares": {"O": 0.94, "Si": 0.0, "Hf": 0.05, "Sc": 0.0}, "lowest_empty_state_shares": {"O": 0.39, "Si": 0.0, "Hf": 0.61, "Sc": 0.0}, "threshold_shift_V": -0.299, "largest_force_left_eV_per_angstrom": 0.074, "dopants": {"Sc": {"effective_coordination_number": 4.84, "oxygen_bond_angstrom": 2.076, "share_of_its_oxygens_on_Si": 0.46, "share_of_its_oxygens_on_Hf": 0.54}}, "Si_O_Si_bridges": 38, "oxygens_on_one_Si": 20, "O_O_bonds": 0}, "structure_from_the_learned_potentials": {"cell_angstrom": [10.5, 10.5, 30.0], "elements": "O O O O O Si Si O O O O O O O Si O O Si O O O Si Si Si Si O O Si O O O Si O Si O O O O O O O Si O O O Si O Si O O Si Si O O Si O Si O O Si Si O O O Si O Si O O Si O Si Hf Hf Hf Hf Hf O O O O Hf O O Hf O Hf Hf Hf O O O O Hf O Hf O O O O O O O O O O O O O O O Hf Hf O Hf O Hf O O O Hf O Hf O O O O Hf O Hf O Hf Hf Hf O O O O O O O O O Hf O Sc O O Sc O Sc Sc Sc Sc O O O O O Sc Sc O O O O O Sc Sc O O O Sc Sc O", "tags": "111011110011111000011110100010110000011011011000010000010010110001100001212121212122212122111222111222212211211212212212111122111111212212212211111111111111111111111111111111", "positions_angstrom": [[6.108, 7.962, 15.034], [2.141, 7.44, 10.639], [2.363, 4.844, 10.207], [6.349, 4.383, 5.946], [6.999, 8.981, 9.49], [7.178, 7.641, 16.23], [1.894, 6.019, 11.399], [2.911, 5.571, 12.603], [3.03, 7.819, 6.298], [0.044, 4.913, 8.676], [10.392, 0.352, 10.086], [9.915, 1.846, 12.349], [8.355, 10.215, 11.605], [7.713, 4.956, 11.358], [3.632, 4.58, 16.928], [4.617, 9.996, 6.467], [5.6, 1.878, 5.952], [1.66, 4.864, 8.733], [2.139, 3.711, 7.7], [0.475, 5.446, 11.887], [2.905, 0.316, 13.729], [7.697, 3.403, 10.942], [2.456, 8.774, 9.675], [7.954, 4.515, 6.21], [6.715, 6.244, 11.18], [3.749, 8.804, 8.647], [10.024, 2.492, 7.632], [2.183, 3.877, 6.08], [6.536, 3.066, 9.918], [4.959, 3.397, 8.025], [2.202, 2.719, 12.084], [0.934, 4.049, 15.913], [3.728, 3.622, 5.65], [8.817, 10.15, 6.346], [9.662, 0.844, 5.615], [1.021, 2.878, 5.484], [1.15, 9.013, 8.645], [5.394, 0.408, 12.747], [6.435, 6.478, 9.567], [2.187, 6.271, 8.137], [10.227, 3.272, 16.676], [5.991, 1.868, 13.182], [5.723, 0.973, 8.425], [9.448, 8.435, 10.061], [2.746, 9.982, 10.691], [6.803, 7.678, 8.497], [1.872, 5.429, 5.671], [10.202, 9.527, 9.129], [5.679, 7.827, 7.328], [4.682, 2.832, 13.222], [5.149, 3.364, 6.398], [10.038, 2.383, 6.004], [9.385, 9.998, 7.848], [8.171, 4.303, 7.826], [5.798, 0.552, 6.843], [4.2, 2.246, 10.37], [9.48, 3.697, 8.574], [8.848, 3.365, 5.464], [9.17, 3.77, 14.192], [4.233, 8.568, 7.133], [8.027, 8.84, 10.772], [9.071, 3.164, 10.072], [7.244, 10.468, 6.463], [8.555, 5.945, 5.694], [9.135, 7.288, 6.413], [5.412, 5.927, 12.07], [5.305, 2.342, 9.195], [8.223, 7.359, 7.772], [0.26, 7.228, 6.591], [1.817, 6.752, 6.626], [8.934, 8.699, 5.612], [9.922, 0.352, 11.64], [1.012, 1.356, 24.1], [4.761, 4.841, 20.349], [3.606, 3.106, 23.015], [10.458, 8.204, 20.406], [8.855, 6.606, 22.992], [1.046, 3.374, 20.37], [2.49, 4.855, 22.719], [9.371, 7.861, 18.741], [7.735, 4.857, 22.707], [0.282, 1.255, 17.112], [4.977, 3.11, 24.488], [7.419, 10.1, 24.525], [6.271, 1.354, 24.111], [9.516, 10.056, 20.587], [3.607, 6.608, 23.012], [8.094, 4.748, 15.608], [8.853, 10.106, 22.991], [2.164, 3.104, 24.536], [8.734, 4.846, 18.954], [7.867, 8.965, 16.856], [1.509, 0.991, 19.006], [6.272, 4.856, 24.108], [10.222, 3.106, 24.467], [1.016, 4.854, 24.102], [4.06, 8.41, 18.714], [6.187, 6.297, 20.372], [10.064, 9.978, 17.606], [5.017, 1.362, 22.53], [5.017, 8.356, 22.528], [7.42, 6.606, 24.523], [2.162, 6.606, 24.528], [7.15, 1.047, 19.984], [7.736, 8.355, 22.704], [10.264, 1.359, 22.51], [6.982, 8.684, 19.575], [9.005, 3.063, 20.864], [10.264, 8.36, 22.512], [4.731, 0.502, 15.674], [3.689, 6.604, 20.813], [6.273, 8.354, 24.107], [7.694, 6.699, 19.173], [7.42, 3.107, 24.525], [1.016, 8.357, 24.099], [3.922, 3.076, 20.923], [3.605, 10.109, 23.011], [4.976, 10.109, 24.483], [7.449, 1.058, 17.556], [2.161, 10.107, 24.532], [5.266, 1.532, 20.351], [9.049, 6.619, 20.935], [7.898, 2.879, 18.908], [1.553, 3.113, 14.697], [10.223, 6.607, 24.466], [4.976, 6.608, 24.488], [2.072, 4.131, 17.086], [8.242, 10.078, 18.724], [9.537, 1.664, 18.799], [2.578, 7.058, 18.942], [0.984, 6.334, 20.025], [10.215, 4.81, 20.42], [8.853, 3.107, 22.992], [0.207, 1.613, 20.413], [2.488, 1.358, 22.717], [10.264, 4.854, 22.514], [1.989, 0.728, 16.243], [2.491, 8.36, 22.718], [5.014, 4.861, 22.529], [4.126, 10.246, 20.737], [10.22, 10.112, 24.465], [7.735, 1.356, 22.713], [1.711, 8.798, 19.704], [5.856, 1.78, 16.691], [7.47, 7.622, 11.694], [8.774, 1.884, 14.046], [7.284, 2.452, 12.266], [4.684, 1.154, 18.454], [3.305, 0.936, 11.789], [4.372, 3.202, 16.441], [4.985, 6.323, 14.111], [3.75, 3.92, 11.731], [3.155, 1.811, 15.081], [5.182, 8.24, 20.395], [1.561, 7.25, 17.254], [6.127, 3.446, 19.707], [3.911, 5.228, 18.44], [3.586, 7.948, 14.254], [7.247, 3.502, 17.004], [10.03, 8.156, 16.735], [2.042, 6.973, 15.29], [9.996, 0.84, 15.207], [3.739, 5.692, 15.749], [6.776, 1.814, 14.638], [6.51, 5.16, 14.694], [6.673, 6.649, 17.438], [4.701, 9.572, 14.289], [0.588, 3.684, 12.87], [0.66, 8.44, 15.115], [0.316, 9.935, 12.582], [8.574, 6.768, 15.818], [1.002, 10.195, 14.372], [3.11, 10.263, 18.923], [0.659, 5.47, 15.228]]}, "structure_after_r2SCAN": {"cell_angstrom": [10.5, 10.5, 30.0], "elements": "O O O O O Si Si O O O O O O O Si O O Si O O O Si Si Si Si O O Si O O O Si O Si O O O O O O O Si O O O Si O Si O O Si Si O O Si O Si O O Si Si O O O Si O Si O O Si O Si Hf Hf Hf Hf Hf O O O O Hf O O Hf O Hf Hf Hf O O O O Hf O Hf O O O O O O O O O O O O O O O Hf Hf O Hf O Hf O O O Hf O Hf O O O O Hf O Hf O Hf Hf Hf O O O O O O O O O Hf O Sc O O Sc O Sc Sc Sc Sc O O O O O Sc Sc O O O O O Sc Sc O O O Sc Sc O", "tags": "111011110011111000011110100010110000011011011000010000010010110001100001212121212122212122111222111222212211211212212212111122111111212212212211111111111111111111111111111111", "positions_angstrom": [[6.158, 8.097, 14.775], [2.155, 7.491, 10.639], [2.384, 4.888, 10.199], [6.349, 4.383, 5.946], [6.99, 8.971, 9.493], [7.279, 7.789, 15.921], [1.87, 6.067, 11.366], [2.849, 5.652, 12.618], [3.03, 7.819, 6.298], [0.044, 4.913, 8.676], [10.339, 0.387, 10.025], [9.936, 1.821, 12.288], [8.356, 10.181, 11.616], [7.726, 4.963, 11.274], [3.693, 4.65, 16.662], [4.617, 9.996, 6.467], [5.6, 1.878, 5.952], [1.66, 4.864, 8.733], [2.139, 3.711, 7.7], [0.446, 5.479, 11.8], [2.992, 0.379, 13.526], [7.758, 3.411, 10.872], [2.455, 8.804, 9.656], [7.954, 4.515, 6.21], [6.691, 6.205, 11.096], [3.749, 8.804, 8.647], [10.024, 2.492, 7.632], [2.183, 3.877, 6.08], [6.702, 3.012, 9.769], [4.959, 3.397, 8.025], [2.243, 2.782, 11.998], [0.951, 4.119, 15.773], [3.728, 3.622, 5.65], [8.817, 10.15, 6.346], [9.662, 0.844, 5.615], [1.021, 2.878, 5.484], [1.15, 9.013, 8.645], [5.443, 0.444, 12.522], [6.414, 6.45, 9.503], [2.187, 6.271, 8.137], [10.295, 3.265, 16.519], [6.031, 1.874, 13.024], [5.723, 0.973, 8.425], [9.446, 8.429, 10.064], [2.73, 10.056, 10.604], [6.803, 7.678, 8.497], [1.872, 5.429, 5.671], [10.202, 9.527, 9.129], [5.679, 7.827, 7.328], [4.721, 2.838, 13.146], [5.149, 3.364, 6.398], [10.038, 2.383, 6.004], [9.385, 9.998, 7.848], [8.171, 4.303, 7.826], [5.798, 0.552, 6.843], [4.314, 2.378, 10.374], [9.48, 3.697, 8.574], [8.848, 3.365, 5.464], [9.23, 3.808, 13.99], [4.233, 8.568, 7.133], [8.018, 8.816, 10.772], [9.175, 3.188, 10.093], [7.244, 10.468, 6.463], [8.555, 5.945, 5.694], [9.135, 7.288, 6.413], [5.344, 5.815, 11.898], [5.381, 2.366, 9.17], [8.223, 7.359, 7.772], [0.26, 7.228, 6.591], [1.817, 6.752, 6.626], [8.934, 8.699, 5.612], [9.916, 0.339, 11.584], [1.21, 1.438, 23.738], [4.944, 4.927, 19.994], [3.805, 3.189, 22.654], [10.624, 8.294, 20.043], [9.053, 6.688, 22.63], [1.204, 3.455, 19.99], [2.689, 4.937, 22.358], [9.529, 7.908, 18.4], [7.934, 4.939, 22.346], [0.434, 1.273, 16.865], [5.176, 3.193, 24.127], [7.618, 10.183, 24.164], [6.47, 1.437, 23.75], [9.657, 10.116, 20.281], [3.806, 6.69, 22.651], [8.208, 4.935, 15.332], [9.051, 10.188, 22.629], [2.362, 3.186, 24.175], [8.917, 4.948, 18.57], [7.932, 9.106, 16.578], [1.657, 1.045, 18.713], [6.47, 4.938, 23.747], [10.42, 3.188, 24.105], [1.215, 4.936, 23.74], [4.233, 8.498, 18.346], [6.362, 6.369, 20.032], [10.197, 10.005, 17.319], [5.215, 1.445, 22.168], [5.216, 8.439, 22.167], [7.619, 6.688, 24.161], [2.361, 6.689, 24.167], [7.298, 1.134, 19.657], [7.935, 8.438, 22.343], [10.462, 1.442, 22.149], [7.149, 8.755, 19.257], [9.171, 3.174, 20.506], [10.463, 8.442, 22.15], [4.795, 0.592, 15.443], [3.867, 6.697, 20.458], [6.472, 8.436, 23.745], [7.862, 6.775, 18.837], [7.618, 3.19, 24.163], [1.214, 8.439, 23.738], [4.101, 3.168, 20.574], [3.804, 10.192, 22.65], [5.174, 10.192, 24.122], [7.588, 1.196, 17.235], [2.36, 10.189, 24.171], [5.428, 1.619, 20.019], [9.219, 6.696, 20.58], [8.076, 2.977, 18.529], [1.599, 3.212, 14.555], [10.421, 6.69, 24.105], [5.174, 6.69, 24.127], [2.131, 4.253, 16.899], [8.367, 10.183, 18.406], [9.656, 1.662, 18.518], [2.74, 7.151, 18.592], [1.158, 6.424, 19.677], [10.394, 4.902, 20.05], [9.052, 3.189, 22.63], [0.362, 1.704, 20.088], [2.687, 1.441, 22.355], [10.463, 4.937, 22.152], [2.141, 0.743, 16.014], [2.69, 8.442, 22.357], [5.213, 4.943, 22.168], [4.294, 10.316, 20.391], [10.418, 10.194, 24.104], [7.934, 1.438, 22.352], [1.877, 8.882, 19.349], [5.936, 1.879, 16.438], [7.404, 7.588, 11.659], [8.819, 1.909, 13.985], [7.321, 2.473, 12.158], [4.821, 1.214, 18.142], [3.344, 1.026, 11.637], [4.422, 3.273, 16.192], [5.043, 6.428, 13.932], [3.796, 4.026, 11.707], [3.242, 1.914, 14.835], [5.346, 8.325, 20.042], [1.721, 7.33, 16.917], [6.286, 3.521, 19.309], [4.062, 5.331, 18.119], [3.637, 8.021, 14.022], [7.357, 3.628, 16.654], [10.156, 8.19, 16.417], [2.091, 6.968, 14.93], [10.137, 0.856, 14.989], [3.793, 5.726, 15.456], [6.828, 1.784, 14.459], [6.625, 5.302, 14.403], [6.846, 6.715, 17.092], [4.748, 9.651, 14.078], [0.57, 3.684, 12.729], [0.76, 8.444, 14.804], [0.379, 9.903, 12.416], [8.662, 6.976, 15.425], [1.138, 10.219, 14.158], [3.272, 10.331, 18.555], [0.551, 5.535, 15.148]]}, "run_times": ["melt and quench of 2 cells with the learned potential PET-MAD, 64 runs (174 atoms): 2,165 to 7,647 s each on 4 vCPUs (AMD EPYC, Intel Xeon).", "r²SCAN relaxation, 128 runs (174 atoms): 92 to 1,336 s each on 16 vCPUs (AMD EPYC, Intel Xeon).", "HSE06 single point, 4 runs (174 atoms): 486 to 856 s each on 16 vCPUs (AMD EPYC, Intel Xeon)."]}